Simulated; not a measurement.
{"title": "Infrared bands before and after a step. First ligand exchange, on α-cristobalite SiO₂(101) with 4.9 single silanols per nm²: RuCp₂ binds at O–H and loses Cp as CpH", "sort": "first ligand exchange", "process": "Steps of this sort occur in a precursor's half-cycle of atomic layer deposition. These molecules and this surface are one of many combinations that were calculated for comparison, and need not be a working process.", "equation": "O–H* + RuCp₂ → O–Ru(C₅H₅)* + CpH", "notation": "A star marks what is bound to the surface. Cp is cyclopentadienyl.", "surface": "α-cristobalite SiO₂(101) with 4.9 single silanols per nm²", "molecules": ["RuCp₂, bis(cyclopentadienyl)ruthenium", "CpH, cyclopentadiene"], "series": [{"series": "on several surfaces: RuCp₂ binds at X–H and loses Cp as CpH", "what_changes": "the surface", "here": "α-cristobalite SiO₂(101) with 4.9 single silanols per nm²"}, {"series": "on α-cristobalite SiO₂(101) with 4.9 single silanols per nm²: M(C₅H₅)₂ binds at O–H and loses Cp as CpH", "what_changes": "the central atom M", "here": "Ru"}, {"series": "on α-cristobalite SiO₂(101) with 4.9 single silanols per nm²: RuL₂ binds at O–H and loses L as HL", "what_changes": "the ligand L", "here": "Cp"}], "method": {"structures": "The slab was cut from the bulk crystal, with two sheets of tetrahedra. Its lowest layers are held at the bulk's places, and their cut bonds are capped with H. Its top was annealed with the learned potential PET-MAD-S 1.6, and r²SCAN+rVV10 then chose among several forms. The cell has r²SCAN+rVV10's own lattice constants. A learned potential (or in a few steps a rule) proposed the step's product, and r²SCAN+rVV10 in our DFT code relaxed it and the surface before the step. Lower forms may exist. The periodic cell is 12.86 by 12.86 Å at 99°, with about 10 Å of vacuum along z. For this record each method relaxed all but the 40 held atoms again, in that same cell, by our quasi-Newton optimiser on VASP's forces, to 0.015 eV/Å unless a doubt says otherwise.", "dft": "Plane-wave PAW DFT in VASP 6.6.1, with a cutoff of 520 eV, the Γ point alone, Gaussian smearing of 0.01 eV, a dipole correction, and no spin unless a note says so. A value is r²SCAN+rVV10's unless it names another method.", "vibrations": "Each method's force constants are from central differences of its forces, at ±0.03 Å, or ±0.015 Å for an H on C, N, O, F or another H. Only the atoms whose positions are listed move: the added and the reacting groups, some other groups whose bond to H the step stretches, shortens or turns, and some of the atoms that hold them. The others are held in place, and atoms that a translation of the slab relates share their constants.", "bands": "A band gathers nearby modes with one assignment, and gives their summed intensity and their mean wavenumber, weighted by the intensities of r²SCAN+rVV10's modes. Another method's modes, and those with every moving H replaced by D, are matched by overlap, and left out where that is poor. Modes under 300 cm⁻¹ aren't given, nor the slab's own, nor most that are dark because like groups move out of phase. A band's coupling is the kinetic energy that the held neighbours would have as free masses, as a share of its own. It's stated from 4%, where the band is less sure, and the band is left out from 8%, or from 30% for a ligand's own motion. Some that are given still lie among the slab's own phonons, and would mix with them.", "assignments": "Our code makes the assignments, by each bond's share of the potential energy and the bends' kinetic energies. Shares are rough for bends, and for bonds in a ring or a bridge, so a name with a share under half is unsure too. “On” lists a group's bonded neighbours, and a dash says nothing of a bond's order. Symmetric and antisymmetric compare a bridge's bonds to like atoms, and otherwise the like bonds of the atom that is named first. A skeletal bend changes the directions of the named atom's bonds to heavy atoms. Its share is scaled down above 1100 cm⁻¹, where such motion is mostly recoil. A group is called hydrogen-bonded if its H points towards a C, N, O or F within 2.2 Å, and weakly so within 2.6 Å. Those limits are 2.3 and 2.9 Å for a heavier chalcogen or halogen, and 1.8 and 2.05 Å for a hydride. A force constant is the Cartesian one between the bond's two atoms, along the bond, and not a valence one.", "intensities": "An intensity is the usual double-harmonic one, per mole of cells, for only the named directions of the field. The normal one is from the slope of the whole cell's dipole, so it includes the slab's screening, and is that for a field in the vacuum. That slope is found from the forces in fields of ±0.1 V/Å in PBEsol, and otherwise from the displacements. The in-plane one sums both directions, from PBEsol's Born charges by perturbation theory, with no dipole correction. These are rough on so few k-points, and what their sum misses zero by is taken off the slab's own heavy atoms. ", "anharmonicity": "“With anharmonicity” is an estimate for stretches of H, which takes each bond as a Morse oscillator whose exponent is from DFT's forces at ±0.06 Å, with one exponent for all of a carbon's H. It's rough for hydrogen-bonded groups."}, "known_errors": ["Against 27 measured bands of groups on oxides and nitrides, mostly as powders or films, r²SCAN+rVV10's wavenumbers (with anharmonicity for stretches of H, and otherwise harmonic) are a median 1.5% off, or 27 cm⁻¹, with 11 too high. 25 are within 6%, and the worst is 9% off. Of 24 differences of 20 cm⁻¹ or more between like bands, 19 have the right sign, and their median error is 60%. 2 more measured bands couldn't be matched with a calculated one. 1 hadn't finished, and couldn't turn the verdict. That missed our marks, which were a median of 2.5%, nine in ten within 6%, four signs in five, and differences to 50%.", "Intensities weren't checked on surfaces. In 21 measured bands of 8 small gases, r²SCAN+rVV10's are a median 18% off, and lie between 0.7 and 1.6 times the measured ones, which are themselves unsure by 10 to 20%.", "On 10 structures, letting one more shell of atoms move moved the bands above 1200 cm⁻¹ by a median of under 0.1% (at most 0.9%), and moved or split the lower ones by a median 0.7% (at most 7.4%). The former's intensities of over 10 km/mol changed by a median of under 1% (at most 87%).", "On 10 structures, a cutoff of 800 eV with finer grids (or on a metal a finer k-mesh and semicore shells) moved the bands above 1200 cm⁻¹ by a median 0.4% (at most 0.9%), and moved or split the lower ones by a median 0.2% (at most 2.1%). The former's intensities of over 10 km/mol changed by a median 3% (at most 25%).", "Wavenumbers are unscaled, and are for this one structure at rest, with its periodic images moving in phase. Overtones, Fermi resonances, line widths, temperature, other conformers and sites, and coupling to groups that are held are all left out."], "before_the_step": {"moving_atoms": "Si₃H₃O₃", "modes_given": "9 of 27", "bands": [{"assignment": "O–H stretch of weakly hydrogen-bonded OH on Si", "at": "O105 O106", "modes": 2, "harmonic_per_cm": {"r²SCAN+rVV10": 3773, "rev-vdW-DF2": 3622, "PBEsol": 3588}, "with_anharmonicity_per_cm": 3582, "harmonic_with_D_per_cm": 2747, "bond_Å": {"r²SCAN+rVV10": 0.964, "rev-vdW-DF2": 0.976, "PBEsol": 0.979}, "force_constant_eV_per_Å2": 48.9, "hydrogen_bond": "2.55 Å from H to O"}, {"assignment": "O–H stretch of weakly hydrogen-bonded OH on Si", "at": "O98", "modes": 1, "harmonic_per_cm": {"r²SCAN+rVV10": 3697, "rev-vdW-DF2": 3540, "PBEsol": 3493}, "with_anharmonicity_per_cm": 3500, "harmonic_with_D_per_cm": 2693, "bond_Å": {"r²SCAN+rVV10": 0.968, "rev-vdW-DF2": 0.981, "PBEsol": 0.984}, "force_constant_eV_per_Å2": 47.1, "hydrogen_bond": "2.30 Å from H to O"}, {"assignment": "bend of OH on Si", "at": "O98", "share_percent": 61, "mixed_with": "Si–O stretch of OH on Si (21%); motion of the slab's own bonds (17%)", "modes": 1, "harmonic_per_cm": {"r²SCAN+rVV10": 983, "rev-vdW-DF2": 976, "PBEsol": 991}}, {"assignment": "Si–O stretch of OH on Si", "at": "O98 O105 O106", "share_percent": 51, "mixed_with": "bend of OH on Si (29%); motion of the slab's own bonds (20%)", "modes": 5, "harmonic_per_cm": {"r²SCAN+rVV10": 915, "rev-vdW-DF2": 894, "PBEsol": 905}, "range_per_cm": [891, 957], "harmonic_with_D_per_cm": 873, "bond_Å": {"r²SCAN+rVV10": 1.63, "rev-vdW-DF2": 1.644, "PBEsol": 1.641}, "force_constant_eV_per_Å2": 26.4}], "strongest_left_out_for_their_coupling": ["torsion of OH on Si"], "agreement": "rev-vdW-DF2's wavenumbers lie a mean 2.8% below r²SCAN+rVV10's, and it agrees on the order of 2 of 2 pairs of bands 20 to 200 cm⁻¹ apart. PBEsol's wavenumbers lie a mean 2.7% below r²SCAN+rVV10's, and it agrees on the order of 2 of 2 pairs of bands 20 to 200 cm⁻¹ apart."}, "after_the_step": {"moving_atoms": "RuSi₃C₅H₇O₃", "modes_given": "34 of 57", "bands": [{"assignment": "O–H stretch of OH on Ru and Si", "at": "O105", "modes": 1, "harmonic_per_cm": {"r²SCAN+rVV10": 3787, "rev-vdW-DF2": 3664, "PBEsol": 3694}, "with_anharmonicity_per_cm": 3602, "harmonic_with_D_per_cm": 2756, "bond_Å": {"r²SCAN+rVV10": 0.963, "rev-vdW-DF2": 0.974, "PBEsol": 0.973}, "force_constant_eV_per_Å2": 48.7}, {"assignment": "O–H stretch of hydrogen-bonded OH on Si", "at": "O106", "modes": 1, "harmonic_per_cm": {"r²SCAN+rVV10": 3530, "rev-vdW-DF2": 3371, "PBEsol": 3279}, "with_anharmonicity_per_cm": 3308, "harmonic_with_D_per_cm": 2574, "bond_Å": {"r²SCAN+rVV10": 0.977, "rev-vdW-DF2": 0.99, "PBEsol": 0.996}, "force_constant_eV_per_Å2": 43.5, "hydrogen_bond": "2.10 Å from H to O"}, {"assignment": "C–H stretch of CH on two C and Ru", "at": "C114 C115 C116 C117 C118", "modes": 5, "harmonic_per_cm": {"r²SCAN+rVV10": 3210, "rev-vdW-DF2": 3124, "PBEsol": 3128}, "range_per_cm": [3195, 3223], "with_anharmonicity_per_cm": 3084, "harmonic_with_D_per_cm": 2379, "normal_intensity_km_per_mol": {"r²SCAN+rVV10": 2.8, "rev-vdW-DF2": 3.0, "PBEsol": 4.4}, "in_plane_intensity_km_per_mol": {"PBEsol": 13}, "bond_Å": {"r²SCAN+rVV10": 1.081, "rev-vdW-DF2": 1.09, "PBEsol": 1.092}, "force_constant_eV_per_Å2": 33.7}, {"assignment": "bend of CH on two C and Ru", "at": "C114 C115 C116 C117 C118", "share_percent": 52, "mixed_with": "C–C stretch of CH on two C and Ru (37%)", "modes": 2, "harmonic_per_cm": {"r²SCAN+rVV10": 1413, "rev-vdW-DF2": 1377, "PBEsol": 1378}, "range_per_cm": [1407, 1427], "harmonic_with_D_per_cm": 1293, "normal_intensity_km_per_mol": {"r²SCAN+rVV10": 0.7, "rev-vdW-DF2": 0.7, "PBEsol": 0.7}, "in_plane_intensity_km_per_mol": {"PBEsol": 2.9}}, {"assignment": "C–C stretch of CH on two C and Ru", "at": "C115 C116 C117 C118", "share_percent": 70, "modes": 2, "harmonic_per_cm": {"r²SCAN+rVV10": 1370, "rev-vdW-DF2": 1341, "PBEsol": 1352}, "harmonic_with_D_per_cm": 1343, "normal_intensity_km_per_mol": {"r²SCAN+rVV10": 0.6, "rev-vdW-DF2": 0.7, "PBEsol": 0.4}, "in_plane_intensity_km_per_mol": {"PBEsol": 2.1}, "bond_Å": {"r²SCAN+rVV10": 1.436, "rev-vdW-DF2": 1.442, "PBEsol": 1.44}, "force_constant_eV_per_Å2": 27.5}, {"assignment": "bend of CH on two C and Ru", "at": "C114 C115 C116 C117 C118", "modes": 1, "harmonic_per_cm": {"r²SCAN+rVV10": 1257, "rev-vdW-DF2": 1223, "PBEsol": 1212}, "harmonic_with_D_per_cm": 986, "normal_intensity_km_per_mol": {"r²SCAN+rVV10": 0.0, "rev-vdW-DF2": 0.0, "PBEsol": 0.0}, "in_plane_intensity_km_per_mol": {"PBEsol": 0.1}}, {"assignment": "C–C stretch of CH on two C and Ru", "at": "C115 C116 C117 C118", "share_percent": 63, "modes": 1, "harmonic_per_cm": {"r²SCAN+rVV10": 1119, "rev-vdW-DF2": 1095, "PBEsol": 1106}, "harmonic_with_D_per_cm": 1061, "in_plane_intensity_km_per_mol": {"PBEsol": 1.6}, "bond_Å": {"r²SCAN+rVV10": 1.435, "rev-vdW-DF2": 1.441, "PBEsol": 1.44}, "force_constant_eV_per_Å2": 27.6}, {"assignment": "bend of CH on two C and Ru", "at": "C114 C115 C116 C117 C118", "share_percent": 80, "mixed_with": "C–C stretch of CH on two C and Ru (17%)", "modes": 2, "harmonic_per_cm": {"r²SCAN+rVV10": 1056, "rev-vdW-DF2": 1027, "PBEsol": 1024}, "range_per_cm": [1052, 1057]}, {"assignment": "bend of OH on Si", "at": "O106", "modes": 1, "harmonic_per_cm": {"r²SCAN+rVV10": 1046, "rev-vdW-DF2": 1036, "PBEsol": 1051}}, {"assignment": "Si–O stretch of O on Ru and Si", "at": "O98", "share_percent": 79, "modes": 1, "harmonic_per_cm": {"r²SCAN+rVV10": 1016, "rev-vdW-DF2": 981, "PBEsol": 989}, "harmonic_with_D_per_cm": 1014, "bond_Å": {"r²SCAN+rVV10": 1.592, "rev-vdW-DF2": 1.605, "PBEsol": 1.605}, "force_constant_eV_per_Å2": 31.0}, {"assignment": "bend of CH on two C and Ru", "at": "C114 C115 C116 C117 C118", "share_percent": 52, "mixed_with": "C–C stretch of CH on two C and Ru (35%)", "modes": 2, "harmonic_per_cm": {"r²SCAN+rVV10": 990, "rev-vdW-DF2": 964, "PBEsol": 966}, "range_per_cm": [989, 1011], "harmonic_with_D_per_cm": 767, "normal_intensity_km_per_mol": {"r²SCAN+rVV10": 0.9, "rev-vdW-DF2": 22, "PBEsol": 87}}, {"assignment": "bend of OH on Ru and Si", "at": "O105", "share_percent": 78, "modes": 1, "harmonic_per_cm": {"r²SCAN+rVV10": 973, "rev-vdW-DF2": 956, "PBEsol": 939}}, {"assignment": "Si–O stretch of OH on Si", "at": "O106", "modes": 1, "harmonic_per_cm": {"r²SCAN+rVV10": 927, "rev-vdW-DF2": 893, "PBEsol": 905}, "harmonic_with_D_per_cm": 928, "bond_Å": {"r²SCAN+rVV10": 1.627, "rev-vdW-DF2": 1.641, "PBEsol": 1.638}, "force_constant_eV_per_Å2": 26.4}, {"assignment": "Si–O stretch of OH on Ru and Si", "at": "O105", "share_percent": 45, "mixed_with": "bend of CH on two C and Ru (33%)", "modes": 1, "harmonic_per_cm": {"r²SCAN+rVV10": 864, "rev-vdW-DF2": 836, "PBEsol": 838}, "bond_Å": {"r²SCAN+rVV10": 1.66, "rev-vdW-DF2": 1.675, "PBEsol": 1.671}, "force_constant_eV_per_Å2": 21.0}, {"assignment": "bend of CH on two C and Ru", "at": "C114 C115 C116 C117 C118", "share_percent": 72, "mixed_with": "Si–O stretch of OH on Ru and Si (8%)", "modes": 6, "harmonic_per_cm": {"r²SCAN+rVV10": 844, "rev-vdW-DF2": 815, "PBEsol": 819}, "range_per_cm": [818, 903], "harmonic_with_D_per_cm": 655}, {"assignment": "skeletal bend at CH on two C and Ru", "at": "C114 C115", "share_percent": 50, "mixed_with": "bend of CH on two C and Ru (21%); skeletal bend at Ru on five C and two O (20%)", "modes": 1, "harmonic_per_cm": {"r²SCAN+rVV10": 824, "rev-vdW-DF2": 799, "PBEsol": 795}}, {"assignment": "skeletal bend at CH on two C and Ru", "at": "C114 C115 C116 C117", "share_percent": 59, "mixed_with": "antisymmetric Ru–C stretch of CH on two C and Ru (34%)", "modes": 2, "harmonic_per_cm": {"r²SCAN+rVV10": 583, "rev-vdW-DF2": 561, "PBEsol": 567}, "range_per_cm": [577, 587], "harmonic_with_D_per_cm": 518, "normal_intensity_km_per_mol": {"r²SCAN+rVV10": 1.9, "rev-vdW-DF2": 2.0, "PBEsol": 3.6}, "in_plane_intensity_km_per_mol": {"PBEsol": 1.1}}, {"assignment": "antisymmetric Ru–C stretch of CH on two C and Ru", "at": "C114 C116 C117", "share_percent": 70, "modes": 1, "harmonic_per_cm": {"r²SCAN+rVV10": 477, "rev-vdW-DF2": 466, "PBEsol": 483}, "harmonic_with_D_per_cm": 450, "normal_intensity_km_per_mol": {"r²SCAN+rVV10": 1.5, "rev-vdW-DF2": 1.5, "PBEsol": 1.2}, "bond_Å": {"r²SCAN+rVV10": 2.087, "rev-vdW-DF2": 2.096, "PBEsol": 2.079}, "force_constant_eV_per_Å2": 9.7}, {"assignment": "Ru–C stretch of CH on two C and Ru", "at": "C115 C116", "share_percent": 70, "coupling_percent": 14, "modes": 1, "harmonic_per_cm": {"r²SCAN+rVV10": 457, "rev-vdW-DF2": 447, "PBEsol": 463}, "harmonic_with_D_per_cm": 431, "normal_intensity_km_per_mol": {"r²SCAN+rVV10": 0.0, "rev-vdW-DF2": 0.2, "PBEsol": 0.2}, "bond_Å": {"r²SCAN+rVV10": 2.085, "rev-vdW-DF2": 2.093, "PBEsol": 2.075}, "force_constant_eV_per_Å2": 9.7}, {"assignment": "symmetric Ru–C stretch of CH on two C and Ru", "at": "C117 C118", "share_percent": 66, "coupling_percent": 17, "modes": 1, "harmonic_per_cm": {"r²SCAN+rVV10": 433, "rev-vdW-DF2": 421, "PBEsol": 439}, "harmonic_with_D_per_cm": 407, "bond_Å": {"r²SCAN+rVV10": 2.116, "rev-vdW-DF2": 2.126, "PBEsol": 2.102}, "force_constant_eV_per_Å2": 8.6}], "strongest_left_out_for_their_coupling": ["bend of OH on Ru and Si", "Ru–O stretch of O on Ru and Si", "Ru–O stretch of OH on Ru and Si", "torsion of OH on Si"], "agreement": "rev-vdW-DF2's wavenumbers lie a mean 2.8% below r²SCAN+rVV10's, and it agrees on the order of 46 of 46 pairs of bands 20 to 200 cm⁻¹ apart. PBEsol's wavenumbers lie a mean 2.1% below r²SCAN+rVV10's, and it agrees on the order of 46 of 46 pairs of bands 20 to 200 cm⁻¹ apart."}, "difference_spectrum": {"about": "r²SCAN+rVV10's harmonic spectrum of the moving groups alone, after the step less before, for a field along the normal, with Gaussian lines 20 cm⁻¹ wide at half height. These are its largest peaks above 1150 cm⁻¹ that come from the bands given, each as the km/mol of one line of the same height. A band that only shifts makes a loss beside a gain, though one of the two can be too low or too weak to be listed. Gases aren't included. Nor are any groups that were held, whose intensities can change by as much or more, as an adsorbate screens or turns them.", "peaks": [{"per_cm": 3790, "mostly": "O–H stretch of OH on Ru and Si"}, {"per_cm": 3771, "mostly": "O–H stretch of weakly hydrogen-bonded OH on Si"}, {"per_cm": 3697, "mostly": "O–H stretch of weakly hydrogen-bonded OH on Si"}, {"per_cm": 3530, "mostly": "O–H stretch of hydrogen-bonded OH on Si"}, {"per_cm": 3216, "gain": 1.9, "mostly": "C–H stretch of CH on two C and Ru"}], "held_groups": "By PBEsol's forces in fields of ±0.1 V/Å, and with each bond as a local mode, the held bonds' stretches' summed normal intensity goes from 35 to 22 km/mol for 5 O–H."}, "run_times": ["r²SCAN+rVV10 relaxation in VASP, after a rough warm-up in PBEsol, 2 runs (112 to 122 atoms): 509 to 1,779 s each on 32 vCPUs (AMD EPYC).", "r²SCAN+rVV10 force constants and dipole derivatives by finite differences in VASP, after a rough warm-up in PBEsol, 9 runs (112 to 122 atoms): 931 to 9,093 s each on 32 vCPUs (AMD EPYC, Intel Xeon).", "rev-vdW-DF2 relaxation in VASP, after a rough warm-up in PBEsol, 2 runs (112 to 122 atoms): 1,349 to 3,973 s each on 16 vCPUs (AMD EPYC).", "rev-vdW-DF2 force constants and dipole derivatives by finite differences in VASP, after a rough warm-up in PBEsol, 7 runs (112 to 122 atoms): 891 to 8,760 s each on 16 vCPUs (AMD EPYC, Intel Xeon).", "PBEsol relaxation in VASP, after a rough warm-up in PBEsol, 2 runs (112 to 122 atoms): 649 to 3,576 s each on 16 vCPUs (AMD EPYC).", "PBEsol force constants and dipole derivatives by finite differences in VASP, after a rough warm-up in PBEsol, 7 runs (112 to 122 atoms): 567 to 5,239 s each on 16 vCPUs (AMD EPYC).", "PBEsol Born charges by perturbation theory in VASP, after a rough warm-up in PBEsol, 2 runs (112 to 122 atoms): 2,656 to 4,242 s each on 16 vCPUs (AMD EPYC, Intel Xeon).", "PBEsol forces in two fields along the normal in VASP, after a rough warm-up in PBEsol, 2 runs (112 to 122 atoms): 276 to 579 s each on 16 vCPUs (AMD EPYC, Intel Xeon)."]}